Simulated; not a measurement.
{"series": "Core levels after adsorption of the methylsilanes on Ir(111), with a quarter layer of O in fcc hollows (2×2)", "what_changes": "the number of methyl groups", "about": "These values are gathered from the members' own records, and the series may have further members that aren't given here. A pair of members is compared in the methods that have both. The methods disagree on it if two put it in opposite orders, each by more than any stated margin, and it's otherwise too close to tell if one is within that margin. Signs are counted likewise. A percentage is null where the mean size is within the margin. Agreement between methods doesn't show that they're right.", "quantities": [{"quantity": "Si 2p3/2 binding energy from the Fermi level, in eV", "methods_and_checks": ["Plane-wave PAW DFT in VASP 6.6.1, as the difference of total energies with and without a core hole, corrected on a surface for the hole's periodic images. Each functional takes the same structure, which r²SCAN+rVV10 in our DFT code relaxed, mostly from a learned potential's proposal. Each element's binding energies are tied to one measured line, so the functionals' agreement on their size shows little, and it's their changes between members that test them. The runs have a frozen core, and on our test molecules r²SCAN's 2p shifts of Al, Si, P and S were on average 6 to 7% larger than all-electron PySCF's, by up to 0.6 eV, and some metals' were off by as large a share or more. A small shift whose initial- and final-state parts nearly cancel can be off by a larger one. A member with unlike atoms of an element gives the sort that its note names. Unless the quantity names an element, that atom can be of another element from one member to the next, as the one that binds comes first. Outside metals each face has its own zero, its vacuum level, so a change of binding energy between faces includes that of their potentials, and spectra wouldn't show it as it stands. Members can differ in their site and coverage, and their own records have the known errors."], "members": [{"member": "SiHMe3", "note": "2p3/2 of Si in SiHMe3, bonded to H and 3 C; its sort is unchecked against measurements", "r²SCAN": 99.64, "RPBE": 99.76, "PBEsol": 99.64}, {"member": "SiMe4", "note": "2p3/2 of Si in SiMe4, bonded to 4 C; its sort is unchecked against measurements", "r²SCAN": 99.61, "RPBE": 99.72, "PBEsol": 99.63}], "agreement": {"margin": 0.1, "all methods": {"on_each_member's_sign": {"agree": 2, "disagree": 0}, "on_each_pair's_order": {"agree": 0, "disagree": 0, "too_close_to_tell": 1}}, "RPBE against r²SCAN": {"on_each_member's_sign": {"agree": 2, "disagree": 0}, "on_each_pair's_order": {"agree": 0, "disagree": 0, "too_close_to_tell": 1}, "mean_difference": 0.115, "mean_absolute_difference_as_percent_of_the_mean_size": 0.1, "mean_absolute_difference_in_changes_between_members_as_percent_of_their_mean_size": null}, "PBEsol against r²SCAN": {"on_each_member's_sign": {"agree": 2, "disagree": 0}, "on_each_pair's_order": {"agree": 0, "disagree": 0, "too_close_to_tell": 1}, "mean_difference": 0.01, "mean_absolute_difference_as_percent_of_the_mean_size": 0.0, "mean_absolute_difference_in_changes_between_members_as_percent_of_their_mean_size": null}}}, {"quantity": "shift of the named atom's line from the free molecule's, in eV", "methods_and_checks": ["Plane-wave PAW DFT in VASP 6.6.1, as the difference of total energies with and without a core hole, corrected on a surface for the hole's periodic images. Each functional takes the same structure, which r²SCAN+rVV10 in our DFT code relaxed, mostly from a learned potential's proposal. Each element's binding energies are tied to one measured line, so the functionals' agreement on their size shows little, and it's their changes between members that test them. The runs have a frozen core, and on our test molecules r²SCAN's 2p shifts of Al, Si, P and S were on average 6 to 7% larger than all-electron PySCF's, by up to 0.6 eV, and some metals' were off by as large a share or more. A small shift whose initial- and final-state parts nearly cancel can be off by a larger one. A member with unlike atoms of an element gives the sort that its note names. Unless the quantity names an element, that atom can be of another element from one member to the next, as the one that binds comes first. Outside metals each face has its own zero, its vacuum level, so a change of binding energy between faces includes that of their potentials, and spectra wouldn't show it as it stands. Members can differ in their site and coverage, and their own records have the known errors."], "members": [{"member": "SiHMe3", "note": "2p3/2 of Si in SiHMe3, bonded to H and 3 C; counted from free SiHMe3's Si bonded to H and 3 C; its sort is unchecked against measurements", "r²SCAN": -0.61, "RPBE": -0.69, "PBEsol": -0.62}, {"member": "SiMe4", "note": "2p3/2 of Si in SiMe4, bonded to 4 C; counted from free SiMe4's Si bonded to 4 C; its sort is unchecked against measurements", "r²SCAN": -0.38, "RPBE": -0.45, "PBEsol": -0.37}], "agreement": {"margin": 0.1, "all methods": {"on_each_member's_sign": {"agree": 2, "disagree": 0}, "on_each_pair's_order": {"agree": 1, "disagree": 0}}, "RPBE against r²SCAN": {"on_each_member's_sign": {"agree": 2, "disagree": 0}, "on_each_pair's_order": {"agree": 1, "disagree": 0}, "mean_difference": -0.075, "mean_absolute_difference_as_percent_of_the_mean_size": 15.2, "mean_absolute_difference_in_changes_between_members_as_percent_of_their_mean_size": 4.3}, "PBEsol against r²SCAN": {"on_each_member's_sign": {"agree": 2, "disagree": 0}, "on_each_pair's_order": {"agree": 1, "disagree": 0}, "mean_difference": 0.0, "mean_absolute_difference_as_percent_of_the_mean_size": 2.0, "mean_absolute_difference_in_changes_between_members_as_percent_of_their_mean_size": 8.7}}}, {"quantity": "C 1s binding energy from the Fermi level, in eV", "methods_and_checks": ["Plane-wave PAW DFT in VASP 6.6.1, as the difference of total energies with and without a core hole, corrected on a surface for the hole's periodic images. Each functional takes the same structure, which r²SCAN+rVV10 in our DFT code relaxed, mostly from a learned potential's proposal. Each element's binding energies are tied to one measured line, so the functionals' agreement on their size shows little, and it's their changes between members that test them. The runs have a frozen core, and on our test molecules r²SCAN's 2p shifts of Al, Si, P and S were on average 6 to 7% larger than all-electron PySCF's, by up to 0.6 eV, and some metals' were off by as large a share or more. A small shift whose initial- and final-state parts nearly cancel can be off by a larger one. A member with unlike atoms of an element gives the sort that its note names. Unless the quantity names an element, that atom can be of another element from one member to the next, as the one that binds comes first. Outside metals each face has its own zero, its vacuum level, so a change of binding energy between faces includes that of their potentials, and spectra wouldn't show it as it stands. Members can differ in their site and coverage, and their own records have the known errors."], "members": [{"member": "SiHMe3", "note": "1s of C in SiHMe3, bonded to 3 H and Si; the mean of 2 at 283.47 and 1 at 283.06 in r²SCAN; its sort is unchecked against measurements", "r²SCAN": 283.33, "RPBE": 283.48, "PBEsol": 283.38}, {"member": "SiMe4", "note": "1s of C in SiMe4, bonded to 3 H and Si; the mean of 3 at 283.50 and 1 at 283.08 in r²SCAN; its own record has a doubt; its sort is unchecked against measurements. With a hole in every cell the work function is under 2 eV, so the species probably draws too many electrons.", "r²SCAN": 283.4, "RPBE": 283.56, "PBEsol": 283.45}], "agreement": {"margin": 0.1, "all methods": {"on_each_member's_sign": {"agree": 2, "disagree": 0}, "on_each_pair's_order": {"agree": 0, "disagree": 0, "too_close_to_tell": 1}}, "RPBE against r²SCAN": {"on_each_member's_sign": {"agree": 2, "disagree": 0}, "on_each_pair's_order": {"agree": 0, "disagree": 0, "too_close_to_tell": 1}, "mean_difference": 0.155, "mean_absolute_difference_as_percent_of_the_mean_size": 0.1, "mean_absolute_difference_in_changes_between_members_as_percent_of_their_mean_size": null}, "PBEsol against r²SCAN": {"on_each_member's_sign": {"agree": 2, "disagree": 0}, "on_each_pair's_order": {"agree": 0, "disagree": 0, "too_close_to_tell": 1}, "mean_difference": 0.05, "mean_absolute_difference_as_percent_of_the_mean_size": 0.0, "mean_absolute_difference_in_changes_between_members_as_percent_of_their_mean_size": null}}}, {"quantity": "shift from the substrate's own line, of a surface atom that the species has changed, in eV", "methods_and_checks": ["Plane-wave PAW DFT in VASP 6.6.1, as the difference of total energies with and without a core hole, corrected on a surface for the hole's periodic images. Each functional takes the same structure, which r²SCAN+rVV10 in our DFT code relaxed, mostly from a learned potential's proposal. Each element's binding energies are tied to one measured line, so the functionals' agreement on their size shows little, and it's their changes between members that test them. The runs have a frozen core, and on our test molecules r²SCAN's 2p shifts of Al, Si, P and S were on average 6 to 7% larger than all-electron PySCF's, by up to 0.6 eV, and some metals' were off by as large a share or more. A small shift whose initial- and final-state parts nearly cancel can be off by a larger one. A member with unlike atoms of an element gives the sort that its note names. Unless the quantity names an element, that atom can be of another element from one member to the next, as the one that binds comes first. Outside metals each face has its own zero, its vacuum level, so a change of binding energy between faces includes that of their potentials, and spectra wouldn't show it as it stands. Members can differ in their site and coverage, and their own records have the known errors."], "members": [{"member": "SiHMe3", "note": "4f7/2 of surface Ir bonded to H and 9 Ir; its sort is unchecked against measurements", "r²SCAN": -0.52, "RPBE": -0.52, "PBEsol": -0.49}, {"member": "SiMe4", "note": "4f7/2 of surface Ir bonded to H and 9 Ir; its sort is unchecked against measurements", "r²SCAN": -0.49, "RPBE": -0.49, "PBEsol": -0.47}], "agreement": {"margin": 0.1, "all methods": {"on_each_member's_sign": {"agree": 2, "disagree": 0}, "on_each_pair's_order": {"agree": 0, "disagree": 0, "too_close_to_tell": 1}}, "RPBE against r²SCAN": {"on_each_member's_sign": {"agree": 2, "disagree": 0}, "on_each_pair's_order": {"agree": 0, "disagree": 0, "too_close_to_tell": 1}, "mean_difference": 0.0, "mean_absolute_difference_as_percent_of_the_mean_size": 0.0, "mean_absolute_difference_in_changes_between_members_as_percent_of_their_mean_size": null}, "PBEsol against r²SCAN": {"on_each_member's_sign": {"agree": 2, "disagree": 0}, "on_each_pair's_order": {"agree": 0, "disagree": 0, "too_close_to_tell": 1}, "mean_difference": 0.025, "mean_absolute_difference_as_percent_of_the_mean_size": 5.0, "mean_absolute_difference_in_changes_between_members_as_percent_of_their_mean_size": null}}}]}